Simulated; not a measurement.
{"formula": "Sc2InB2", "space_group": "Cmmm", "property": "plasma frequency and Fermi velocity", "method": {"name": "r²SCAN", "program": "The DFT code and BoltzTraP2 26.3.1", "known_error": "In our tests on 28 metals, its plasma frequencies missed the measured ones by 13% in the median and were mostly too high, most of all in the magnets Fe and FeSn, at 1.7 and 2.6 times the measured."}, "notes": ["BoltzTraP2 interpolated the bands from 1197 irreducible k-points. The sums over the Fermi surface are at 300 K, without spin–orbit coupling. The plasma frequency is Drude's, unscreened. All electrons are taken to have one mean free path λ, which isn't calculated. Correlations that make electrons heavier are left out."], "structure": {"cell": {"a": 3.203, "b": 12.579, "c": 3.634}, "sites": [["Sc", "4i", 0, 0.1471, 0], ["In", "2c", 0.5, 0, 0.5], ["B", "4j", 0, 0.2797, 0.5]], "relaxed_in": "r²SCAN", "starting_structure": "a calculated one from the Open Quantum Materials Database"}, "values": {"plasma_frequency_eV": 4.15, "rms_fermi_velocity_1e5_m_per_s": 5.27, "resistivity_times_mean_free_path_1e-16_ohm_m2": 16.6, "lowest_plasma_frequency_eV": 3.41, "highest_plasma_frequency_eV": 5.04, "resistivity_times_mean_free_path_along_best_axis_1e-16_ohm_m2": 11.5, "resistivity_times_mean_free_path_along_worst_axis_1e-16_ohm_m2": 21.4}, "ground_state": {"method": "r²SCAN", "program": "dft", "energy_above_hull_meV_per_atom": 98, "magnetic_order": "none"}, "notes_on_the_results": {"notes": ["The plasma frequency is 5.04 eV along a, 3.83 along b and 3.41 along c, with a root mean square of 4.15. On their own k-mesh, these sums have 0.35 states per eV and atom at the Fermi level.", "The resistivity times λ is 11.5 × 10⁻¹⁶ Ω m² along a, 21.1 along b and 21.4 along c, with a harmonic mean of 16.6."]}, "run_times": {"this_property": ["r²SCAN single point with band energies, 4 runs (5 atoms, 576 k-points): from 16 s (bands at 190 k-points) to 26 s (bands at 320 k-points) on 4 vCPUs (Intel Xeon), summing to 84 s.", "r²SCAN single point with band energies (5 atoms, 576 k-points, bands at 1,197 k-points): 7 s on 16 vCPUs (Intel Xeon).", "BoltzTraP2, band interpolation and Boltzmann transport, 3 runs (5 atoms, 4 bands): from 7 s (190 irreducible k-points) to 12 s (1,197 irreducible k-points) on 4 vCPUs (Intel Xeon), summing to 28 s.", "Together these used 9.3 vCPU-minutes."]}}